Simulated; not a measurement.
{"formula": "LaHI2", "space_group": "R3m", "property": "effective masses", "method": {"name": "r²SCAN+rVV10 without spin–orbit coupling or phonons, as the bare bands' conductivity masses, averaged over each edge's carriers at 300 K", "program": "The DFT code and BoltzTraP2 26.3.1", "known_error": "In our tests against HSE06 with spin–orbit coupling, r²SCAN's mean masses were 8% off for the electrons of 12 semiconductors and 13% off for the holes of nine, which were mostly too light."}, "notes": ["A carrier's mass is the harmonic mean over directions.", "The distance to the next band is the least at one k-point, among the states within 0.1 eV of the edge.", "Spin–orbit coupling on its heavy atoms can change the masses markedly.", "Coordinates of k are in the reciprocal axes of the conventional cell.", "The remaining notes are on the crystal's structure and ground state.", "The gap of a halide in r²SCAN+rVV10 is typically 25 to 35% too narrow, by our tests.", "With spin–orbit coupling a gap in r²SCAN+rVV10 is usually too narrow, so it needn't be nearer the real one than the gap without."], "caution": "Some of these results are doubtful; see the notes after them.", "values": {"electron_mass_mₑ": 2.0, "electron_masses_by_direction_mₑ": {"in the ab plane": 1.8, "along c": 2.5}, "electron_density_of_states_mass_mₑ": 2.4, "effective_density_of_conduction_states_at_300_K_per_cm3": 9.6e+19, "conduction_bottom_at": "Γ", "distance_to_the_next_conduction_band_eV": 0.33, "hole_mass_mₑ": 1.6, "hole_masses_by_direction_mₑ": {"in the ab plane": 1.4, "along c": 2.1}, "hole_density_of_states_mass_mₑ": 3.3, "effective_density_of_valence_states_at_300_K_per_cm3": 1.5e+20, "valence_top_at": "near k = (0.02, 0.04, 1.43)", "distance_to_the_next_valence_band_eV": 0.3}, "structure": {"cell": {"a": 4.214, "c": 23.373}, "sites": [["La", "3a", 0, 0, 0], ["H", "3a", 0, 0, 0.3333], ["I", "3a", 0, 0, 0.5733], ["I", "3a", 0, 0, 0.76]], "relaxed_in": "r²SCAN+rVV10", "starting_structure": "a calculated one from the Open Quantum Materials Database"}, "ground_state": {"method": "r²SCAN+rVV10", "program": "dft", "energy_above_hull_meV_per_atom": 0, "magnetic_order": "none"}, "notes_on_the_results": {"notes": ["HSE06 puts the conduction bottom at zone-boundary point k = (0, 0, 1.5), so the electrons' masses may differ from these.", "HSE06 puts the valence top at zone-boundary point k = (0, 0, 1.5), so the holes' masses may differ from these."]}, "run_times": {"this_property": ["r²SCAN+rVV10 single point with band energies, 6 runs (4 atoms, 100 k-points): from 7 s (bands at 1 k-point) to 41 s (bands at 320 k-points) on 4 vCPUs (Intel Xeon), summing to 2.3 min.", "BoltzTraP2, band interpolation and Boltzmann transport (4 atoms, 8 bands, 435 irreducible k-points): 8 s on 4 vCPUs (Intel Xeon).", "Together these used 9.7 vCPU-minutes."]}}